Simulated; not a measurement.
{"formula": "Pd", "space_group": "Fm-3m", "property": "Bader charges", "method": {"name": "r²SCAN, with Bader's analysis of the density", "program": "our DFT code", "known_error": "In our tests on over 100 crystals, our DFT code's and VASP's mean charges of an element differed by 0.01 e in the median, and by about 0.3 e at most, in perchlorates, where our DFT code's match a calculation with all the electrons."}, "notes": ["A Bader charge is not an oxidation state: in a salt it's usually smaller, and in an alloy it also counts how the atoms share the space.", "Our own script averages the atoms' charges, and gives any maximum of the density on a bond between two like atoms of a non-metal or metalloid to those atoms.", "Electrons between the atoms, as in an electride, count as an atom's unless the density has a maximum there."], "caution": "The crystal's structure or ground state is in some doubt; see the notes after the results.", "values": {"mean_charges_e": {"Pd": 0.0}, "mean_basin_volumes_Å3": {"Pd": 15.0}}, "structure": {"cell": {"a": 3.912}, "sites": [["Pd", "4a", 0, 0, 0]], "relaxed_in": "r²SCAN", "starting_structure": "a calculated one from the Open Quantum Materials Database"}, "ground_state": {"method": "r²SCAN", "program": "our DFT code", "energy_above_hull_meV_per_atom": 0, "magnetic_order": "ferromagnetic"}, "notes_on_the_results": {"notes": ["The remaining notes are on the crystal's structure and ground state.", "The crystal's relaxation began in space group R-3m with 1 atom in the primitive cell, and ended within 0.03 Å of the higher symmetry of space group Fm-3m.", "Learned potentials relaxed some other structures of this formula and put them higher, and DFT didn't calculate them, so one may still be lower.", "DFT often gives a metal weak moments that the real one lacks, so this one's may not be real."]}, "run_times": {"this_property": ["Our DFT code, r²SCAN single point with Bader charges (1 atom, 24×24×24 k-mesh, spin-polarised): 16 s on 4 vCPUs (AMD EPYC)."]}}